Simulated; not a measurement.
{"formula": "Na6Pb3P4S16", "space_group": "R3m", "property": "spin–orbit splittings at the band edges", "method": {"name": "r²SCAN with spin–orbit coupling", "program": "dft", "known_error": "In our tests on 11 semiconductors with no atom heavier than tellurium, r²SCAN's split-off energies were typically 5% under the measured ones (in Carrier and Wei, arXiv:cond-mat/0403409), while its gaps are usually too narrow, and its spin splittings have had only one test against measurement (Sakano et al., arXiv:1205.3005)."}, "notes": ["The bands, and so the gap, were made self-consistent with spin–orbit coupling, with no atom moved.", "Coordinates of k are in the reciprocal axes of the conventional cell.", "The remaining notes are on the crystal's structure and ground state.", "The gap in r²SCAN is typically 20 to 30% too narrow, by our tests.", "With spin–orbit coupling a gap in r²SCAN is usually too narrow, so it needn't be nearer the real one than the gap without."], "structure": {"cell": {"a": 19.495, "c": 6.202}, "sites": [["Na", "18c", 0.0207, 0.2365, 0], ["Pb", "9b", 0.2448, 0.7552, 0.1314], ["P", "3a", 0, 0, 0.7834], ["P", "9b", 0.1581, 0.8419, 0.4397], ["S", "3a", 0, 0, 0.4536], ["S", "9b", 0.0991, 0.9009, 0.3648], ["S", "9b", 0.169, 0.831, 0.7642], ["S", "9b", 0.2755, 0.7245, 0.5563], ["S", "18c", 0.0973, 0.3661, 0.3007]], "relaxed_in": "r²SCAN", "starting_structure": "a measured one from the Crystallography Open Database"}, "values": {"r²SCAN_gap_without_the_coupling_eV": 2.69, "r²SCAN_gap_with_the_coupling_eV": 2.33, "valence_top_at": "zone-boundary point k = (0, 1, 0.5)", "conduction_bottom_at": "near k = (0.29, 0.42, 0.5)", "valence_spin_splitting_meV": 0, "valence_spin_splitting_coefficient_α_eV_Å": "under 0.05", "conduction_spin_splitting_meV": 83, "conduction_spin_splitting_coefficient_α_eV_Å": 0.52}, "measured": ["Measured on Na6Pb3(PS4)4 (β, cubic): band gap 2.57 eV.", "Measured on Na6Pb3(PS4)4 (α, trigonal): band gap 2.7 eV (approximate)."], "ground_state": {"method": "r²SCAN", "program": "dft", "energy_above_hull_meV_per_atom": 0, "magnetic_order": "none"}, "notes_on_the_results": {"notes": ["Without the coupling, neither edge is a threefold level that lies clear of the other bands, so no split-off energy is given.", "Spins at the valence edge: the band's two branches lie within 1 meV of each other. Near the zone-boundary point k = (0, 1, 0.5) they have no splitting that is linear in k, or one with a coefficient under 0.05 eV Å. The fit gives about 0.018, which is too small to be resolved here.", "Spins at the conduction edge: the band's two branches lie 83 meV apart. The edge lies 0.134 Å⁻¹ from the zone-boundary point k = (0.5, 0, 0.5), where time reversal makes them meet, and 36 meV lower than the band there. Near that point they part by 2αk, with a linear coefficient α of 0.52 eV Å along [0 1 0], 0.22 roughly along [2 1 −3], and next to nothing at right angles to both. The spins turn the opposite way to k as k goes round the point, in Dresselhaus's pattern. Their component along any one axis makes up at most 59% of their squared length, with each direction of k weighted by its splitting squared. The points that are equivalent to it, or nearly, have other axes, and over them all the share is 50%. Rashba's pattern makes up 12% of the spins' squared length, with the same weights."]}, "run_times": {"this_property": ["r²SCAN+SOC single point with band energies (29 atoms, 16 k-points, with a search for the band edges over many further k-points): 90 s on 16 vCPUs (AMD EPYC)."]}}